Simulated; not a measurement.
{"formula": "C18H20N4O6", "space_group": "P-1", "property": "relaxed structure and formation energy", "method": {"name": "r²SCAN+rVV10", "program": "dft", "known_error": "On molecular and organic crystals with hydrogen in our tests, none with a Hubbard U, it put 14 formation energies 0.1 eV per atom below their measured enthalpies, and made volumes 5% too small, on average. Its competing phases and elements may have used any of our builds. Put on one zero, their energies agreed within 0.13 meV per atom in nine of ten, but about one magnetic run in fifty ended in another state."}, "notes": ["The hull is built from a list of measured and predicted phases of these elements, in the same method. Most of those were relaxed by a learned potential and then loosely by DFT, which in a few left the potential's cell as it was.", "The formation energy leaves out zero-point energy, which matters with so much hydrogen, and in our tests those of compounds rich in N–H bonds lay 0.06 to 0.19 eV per atom below their measured enthalpies.", "The cohesive energy is relative to free atoms, and not to free molecules.", "An organic compound can lie far above the hull and still keep, since its bonds change only over high barriers.", "The groups are judged by their atoms' distances, and leave out bonds to metals.", "A label such as C1 counts that element's sites, in the structure's order.", "The formation energy is relative to graphite, H₂ molecules, O₂ molecules and N₂ molecules.", "Our list of phases has no other structure of this formula, so none was compared.", "In a crystal of molecules, the gap in r²SCAN+rVV10 was typically 35 to 45% narrower than by G₀W₀ in our tests."], "values": {"formation_energy_eV_per_atom": -0.324, "energy_above_hull_meV_per_atom": 176, "cohesive_energy_eV_per_atom": 4.94, "band_gap_eV": 2.53, "gap_is_direct": true, "least_direct_gap_eV": 2.53, "density_g_per_cm3": 1.53, "volume_Å3_per_atom": 8.76, "magnetic_order": "none", "covalent_groups_of_non_metals_per_formula_unit": {"C7H8N2O": 2, "C4H4O4": 1}, "dimensions_of_bonding": 0, "is_polar": false, "nearest_neighbours_Å": {"H–N": 1.03, "H–O": 1.06, "C–H": 1.08, "C–O": 1.22, "C–N": 1.34}, "neighbours": {"C1": "2 N at 1.34 and 1.38 Å and 1 C at 1.40 Å", "C2": "1 H at 1.09 Å, 1 N at 1.34 Å and 1 C at 1.38 Å (N–C–C 123°)", "C3": "1 O at 1.22 Å, 1 N at 1.37 Å and 1 C at 1.50 Å", "C4, C6, C7 and C9": "1 H at 1.08 Å and 2 C at 1.33 to 1.48 Å (C–C–C 118 to 121°)", "C5": "3 H at 1.09 Å and 1 C at 1.50 Å", "C8": "2 O at 1.23 and 1.31 Å (125° apart) and 1 C at 1.48 Å", "H1, H2, H3, H4, H6, H7, H9 and H10": "1 C at 1.08 to 1.09 Å", "H5": "1 N at 1.03 Å, facing 1 O at 1.79 Å (N–H···O 172°)", "H8": "1 O at 1.06 Å, facing 1 N at 1.56 Å (O–H···N 172°)", "O1 and O2": "1 C at 1.22 to 1.23 Å", "O3": "1 H at 1.06 Å and 1 C at 1.31 Å", "N1": "1 H at 1.03 Å and 2 C at 1.37 and 1.38 Å (C–N–C 129°)", "N2": "2 C at 1.34 Å (119° apart)"}, "lowest_mixture_of_other_formulas": [{"formula": "(NH4)2CO3·H2O", "space_group": "Pnma", "share_of_atoms": 0.354, "formation_energy_eV_per_atom": -0.855, "structure_is_from": "OQMD"}, {"formula": "C", "share_of_atoms": 0.354}, {"formula": "NH3·H2O", "space_group": "Pbca", "share_of_atoms": 0.292, "formation_energy_eV_per_atom": -0.675}], "energy_above_that_mixture_meV_per_atom": 176}, "measured": ["Measured at 100 K: a = 4.888 Å, b = 8.482 Å, c = 11.472 Å, α = 110.38°, β = 91.00° and γ = 96.45° (Crystal Growth & Design, 2006; COD 4504640). The relaxed volume is 4.9% smaller. In the measured cell, the relaxed fractional coordinates put every atom but H within 0.08 Å of its measured place, and every H within 0.29 Å. A measured place of H is often rough, above all where it was found with X-rays, which hardly see H and put it too near the atom that it is bonded to.", "Measured: volume 9.21 Å³/atom (100 K, diffraction)."], "structure": {"cell": {"a": 4.897, "b": 8.314, "c": 11.234, "alpha": 112.18, "beta": 90.05, "gamma": 96.09}, "sites": [["C", "2i", 0.0101, 0.4232, 0.2867], ["C", "2i", 0.0166, 0.4098, 0.8366], ["C", "2i", 0.032, 0.7937, 0.6095], ["C", "2i", 0.0793, 0.0638, 0.9903], ["C", "2i", 0.2305, 0.9465, 0.6128], ["C", "2i", 0.2225, 0.696, 0.2209], ["C", "2i", 0.2542, 0.5225, 0.349], ["C", "2i", 0.328, 0.1528, 0.073], ["C", "2i", 0.359, 0.6594, 0.315], ["H", "2i", 0.0274, 0.1053, 0.9134], ["H", "2i", 0.1349, 0.3895, 0.9106], ["H", "2i", 0.1995, 0.0598, 0.6995], ["H", "2i", 0.1915, 0.9788, 0.5296], ["H", "2i", 0.3019, 0.7718, 0.7396], ["H", "2i", 0.3005, 0.8027, 0.1925], ["H", "2i", 0.3546, 0.4917, 0.4219], ["H", "2i", 0.3806, 0.6519, 0.8879], ["H", "2i", 0.4431, 0.9197, 0.6161], ["H", "2i", 0.4526, 0.2634, 0.6362], ["O", "2i", 0.1857, 0.2523, 0.454], ["O", "2i", 0.4092, 0.1047, 0.1565], ["O", "2i", 0.4476, 0.2849, 0.0486], ["N", "2i", 0.121, 0.7145, 0.6872], ["N", "2i", 0.1199, 0.5438, 0.8056]], "relaxed_in": "r²SCAN+rVV10", "before_relaxation": {"source": "a measured one from the Crystallography Open Database", "space_group": "P-1", "cell": {"a": 4.888, "b": 8.482, "c": 11.472, "alpha": 110.38, "beta": 91, "gamma": 96.45}, "sites": [["C", "2i", 0.009, 0.4252, 0.2857], ["C", "2i", 0.0196, 0.4124, 0.8389], ["C", "2i", 0.0242, 0.7898, 0.6112], ["C", "2i", 0.0786, 0.063, 0.9907], ["C", "2i", 0.2153, 0.9438, 0.6145], ["C", "2i", 0.2198, 0.6923, 0.2176], ["C", "2i", 0.2514, 0.5252, 0.3482], ["C", "2i", 0.3268, 0.1531, 0.0741], ["C", "2i", 0.3555, 0.6586, 0.3124], ["H", "2i", 0.0317, 0.0965, 0.9228], ["H", "2i", 0.1153, 0.3902, 0.9032], ["H", "2i", 0.1616, 0.0447, 0.6785], ["H", "2i", 0.2033, 0.957, 0.533], ["H", "2i", 0.274, 0.761, 0.734], ["H", "2i", 0.2891, 0.7839, 0.1924], ["H", "2i", 0.3417, 0.502, 0.4134], ["H", "2i", 0.395, 0.6593, 0.8906], ["H", "2i", 0.4051, 0.9299, 0.6339], ["H", "2i", 0.4792, 0.2722, 0.6472], ["O", "2i", 0.1922, 0.2593, 0.4529], ["O", "2i", 0.4072, 0.1058, 0.1567], ["O", "2i", 0.4434, 0.2845, 0.0502], ["N", "2i", 0.1196, 0.7126, 0.6884], ["N", "2i", 0.1226, 0.5441, 0.8065]]}}, "notes_on_the_results": {"notes": ["DFT reaches this structure both by itself and after a learned potential has taken the relaxation's first steps. No distortion of lower symmetry was looked for, except any that an order of spins or orbitals brings, so the crystal may be unstable against one.", "The strongest bonds, judged by their lengths, form separate C₇H₈ON₂ and C₄H₄O₄ groups, and the shortest contact between those is H–N at 1.56 Å. Between atoms other than H it is O–N at 2.61 Å.", "No moments survive from a start with parallel spins.", "The band gap is direct, at the zone-boundary point k = (0.5, −0.5, 0). The conduction bands are as low at the zone-boundary point k = (0.5, −0.5, 0.5), to within 0.01 eV. Here k is in the reciprocal axes of the conventional cell."]}, "run_times": {"relaxation_and_ground_state": ["The learned potential PET-MAD, first guess at the structure, which DFT may not use (48 atoms): 36 s on 4 vCPUs (AMD EPYC).", "r²SCAN+rVV10 single point, 2 runs (48 atoms, 24 k-points, spin-polarised): 11 s each on 16 vCPUs (AMD EPYC).", "r²SCAN+rVV10 relaxation, 6 runs (48 atoms): from 8 s (24 k-points, 2 steps) to 39 s (24 k-points, 16 steps) on 16 vCPUs (AMD EPYC), summing to 2.2 min.", "r²SCAN+rVV10 single point with band energies, 2 runs (48 atoms, 24 k-points): 11 s (bands at 53 k-points) and 18 s (bands at 114 k-points) on 16 vCPUs (AMD EPYC).", "Together these used 51 vCPU-minutes."]}}